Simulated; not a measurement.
{"formula": "In3VF6", "space_group": "Pnnm", "property": "band gap and magnetic moments under pressure", "method": {"name": "r²SCAN+U (U = 1 eV on V), from cells of slightly less and more volume with the shape and atoms relaxed, at 0 K", "program": "dft", "known_error": "In our tests of r²SCAN on nine mostly stiff crystals without moments, the gap's dE/d ln V was on average 1.0 eV from the measured one and its dE/dP 7 meV per GPa, though a soft crystal's error per GPa can be many times that, and those tests say nothing of a magnet's slopes."}, "notes": ["The remaining notes are on the crystal's structure and ground state.", "In our tests on five chlorides and bromides, the gap in r²SCAN with a U was up to 1.5 eV too narrow. We have tested no fluoride, whose gap may be several eV too narrow.", "r²SCAN+U can choose the wrong magnetic order, or give one to a crystal that really has none."], "caution": "The crystal's structure or ground state is in some doubt; see the notes after the results.", "structure": {"cell": {"a": 7.612, "b": 8.654, "c": 5.552}, "sites": [["In", "2a", 0, 0, 0], ["In", "4g", 0.4181, 0.2738, 0], ["V", "2c", 0, 0.5, 0], ["F", "4g", 0.1205, 0.2953, 0], ["F", "8h", 0.1572, 0.5733, 0.2461]], "relaxed_in": "r²SCAN+U (U = 1 eV on V)", "starting_structure": "a calculated one from the Alexandria database"}, "values": {"gap_slope_with_pressure_meV_per_GPa": -106, "gap_slope_with_log_volume_eV": 2.59, "least_direct_gap_slope_with_log_volume_eV": 2.67, "log_moment_slope_with_log_volume": 0.01, "hydrostatic_bulk_modulus_GPa": 24.5}, "ground_state": {"method": "r²SCAN+U", "program": "dft", "energy_above_hull_meV_per_atom": 34, "band_gap_eV": 1.3, "magnetic_order": "ferromagnetic", "kind_of_order_is_decided_in_this_method": false}, "notes_on_the_results": {"notes": ["With 2% less and more volume (steps of 0.02 in ln V), and the shape and atoms relaxed, in the same magnetic order, the pressure changes by +0.53 and −0.45 GPa, which is a bulk modulus of 24.5 GPa. Each 1% of volume changes a by 0.66%, b by 0.08% and c by 0.25%.", "The r²SCAN+U gap changes by −52 meV when squeezed and by +51 meV when stretched, so dE/d ln V is 2.59 eV and dE/dP is −105.8 meV per GPa.", "The least direct gap changes by −54 meV when squeezed and by +53 meV when stretched, so its dE/d ln V is 2.67 eV and its dE/dP is −109.2 meV per GPa.", "The integral of the spin density's size, which is 0.21 μB per atom, changes by −0.02% when squeezed and by +0.02% when stretched, so d ln m/d ln V is 0.01. The net moment doesn't change.", "The remaining notes are on the crystal's structure and ground state.", "The crystal's relaxation began in space group P2_1/c with 20 atoms in the primitive cell, and ended within 0.03 Å of the higher symmetry of space group Pnnm.", "The magnetic order is undecided, since the lowest states are too close to rank with confidence."]}, "run_times": {"this_property": ["r²SCAN+U relaxation in a fixed cell, 9 runs (20 atoms, 112 k-points, spin-polarised): from 38 s (2 steps) to 93 s (6 steps) on 16 vCPUs (AMD EPYC), summing to 8.6 min.", "r²SCAN+U single point with band energies, 3 runs (20 atoms, 112 k-points, spin-polarised): from 21 s (bands at 35 k-points) to 35 s (bands at 29 k-points) on 16 vCPUs (AMD EPYC), summing to 83 s.", "Together these used 2.7 vCPU-hours."]}}